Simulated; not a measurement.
{"formula": "SrNiO3", "space_group": "P6_3mc", "property": "surface energy and band edges", "of": {"face": "(2 1 -3 0)", "termination": "O, with O at 0.27 Å, Sr at 0.76 Å and O at 1.08 Å beneath it as cut"}, "method": {"name": "r²SCAN+U (U = 2.4 eV on Ni) on a slab, with HSE06 for the band edges that are marked so", "program": "dft", "known_error": "In our tests on ten faces, ionisation energies were on average 0.4 eV off in HSE06 and 0.8 in r²SCAN, and up to 1.1 and 1.7 too low (MgO), and seven faces' affinities 0.3 and 0.4 eV off on average, and up to 0.9 and 1.2; the surface energy is untested. No slab in those tests had a U."}, "notes": ["The band edges are the crystal's own, and leave out the face's states in the gap.", "The cut isn't flat, but goes round some atoms.", "With a U, the d or f electrons at a face may have several states, and no other was sought.", "The slab is bare and stoichiometric. A learned potential (PET-OMat) chose its cut and starting positions, from which r²SCAN+U relaxed it, with its middle held. A reconstruction may have been missed.", "The remaining notes are on the crystal's structure and ground state.", "In a compound of low-spin Fe, Co or Ni without moments, the gap in r²SCAN+U can be too wide as well as too narrow."], "caution": "Some of these results are doubtful; see the notes after them.", "values": {"surface_energy_J_per_m2": 0.96, "ionisation_energy_eV": 5.98, "electron_affinity_eV": 4.2, "ionisation_energy_hse06_eV": 6.9, "electron_affinity_hse06_eV": 3.84, "gap_at_face_eV": 0.96, "filled_surface_states_above_valence_top_eV": 0.66, "empty_surface_states_below_conduction_bottom_eV": 0.16, "tensile_surface_stress_averaged_over_directions_N_per_m": -0.4, "outer_atoms_move_out_from_slab_middle_A": {"O": -0.13}}, "structure": {"cell": {"a": 5.386, "c": 4.765}, "sites": [["Sr", "2b", "1/3", "2/3", 0], ["Ni", "2a", 0, 0, 0.1888], ["O", "6c", 0.1532, 0.8468, 0.4371]], "relaxed_in": "r²SCAN+U (U = 2.4 eV on Ni)", "starting_structure": "a calculated one from the Alexandria database", "slab": {"atoms": 90, "thickness_A": 15.9, "surface_cell": {"a": 4.77, "b": 14.25, "gamma": 90.0}}}, "ground_state": {"method": "r²SCAN+U", "program": "dft", "energy_above_hull_meV_per_atom": 16, "magnetic_order": "none"}, "notes_on_the_results": {"notes": ["The band edges in HSE06 rest on its gap for the crystal, of 3.05 eV. If this gap lies between the filled and the empty d levels of Ni, HSE06 may overstate it, since in pyrite it sets such levels over 1 eV farther apart than GW does (Zhang and Jiang, 2021, Front. Chem. 9, 747972).", "The cut breaks 26.5 Sr–O (2.68 to 2.71 Å) bonds per nm², besides 8.8 Sr–O (3.17 Å) contacts, for the two new faces together.", "Another cut of this face, which the learned potential puts about as low or lower, wasn't calculated to the end or failed a check.", "The remaining notes are on the crystal's structure and ground state.", "The crystal lies 16 meV per atom above another structure of this formula, one from our own calculations in space group Pnma."]}, "run_times": {"this_property": ["The learned potential PET-OMat, first guess at the structure, which DFT may not use (10 atoms): 10 s on 4 vCPUs (AMD EPYC).", "The learned potential PET-OMat, screening and relaxations of candidate slabs, 4 runs (at most 128 atoms): from 1.9 min (1 face) to 7.2 min (12 faces) on 16 vCPUs (AMD EPYC), summing to 14 min.", "r²SCAN+U relaxation in a fixed cell, 9 runs (cell with vacuum): from 14 s (30 atoms, 12 k-points, 4 steps) to 4.4 min (60 atoms, 24 k-points, 15 steps) on 16 vCPUs (AMD EPYC), summing to 14 min.", "r²SCAN+U single point, 9 runs: from 8 s (10 atoms, 135 k-points) to 1.9 min (10 atoms, 1,776 k-points) on 4 vCPUs (AMD EPYC), summing to 4.9 min.", "r²SCAN+U single point, 11 runs: from 16 s (50 atoms, 20 k-points, cell with vacuum) to 3.6 min (90 atoms, 48 k-points, cell with vacuum) on 16 vCPUs (AMD EPYC), summing to 14 min.", "r²SCAN+U single point with band energies, 3 runs (cell with vacuum): from 61 s (50 atoms, 20 k-points, bands at 28 k-points) to 2.5 min (90 atoms, 12 k-points, bands at 18 k-points) on 16 vCPUs (AMD EPYC), summing to 4.9 min.", "r²SCAN+U single point with band energies, 2 runs (10 atoms, bands at 1 k-point): 7 s (5×5×5 k-mesh) and 7 s (80 k-points) on 4 vCPUs (AMD EPYC).", "HSE06 single point with band energies (10 atoms, 5×5×5 k-mesh, bands at 2 k-points): 24 s on 16 vCPUs (AMD EPYC).", "HSE06 single point, 3 runs (cell with vacuum): from 50 s (40 atoms, 6 k-points) to 8.3 min (60 atoms, 10 k-points) on 16 vCPUs (AMD EPYC), summing to 14 min.", "Together these used 17 vCPU-hours.", "These runs were for 5 cuts of its faces together."]}}